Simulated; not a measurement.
{"formula": "NaVSi2O6", "space_group": "C2/c", "property": "the elastic constants, and the bulk, shear and Young's moduli", "method": {"name": "small strains, starting from the crystal as relaxed in BLYP", "program": "our DFT code", "run_in": "BLYP", "as_run": ["Our DFT code strained the relaxed crystal, in BLYP."], "in_general": "The cell is strained slightly along each independent direction, its atoms are relaxed, and the elastic constants are read from the stresses, in the ground state's own method and magnetic order. The moduli are Hill's means for a dense polycrystal at 0 K. They say how a perfect crystal gives at first, and nothing of when it yields or breaks. Our DFT code, VASP or ABINIT gives the forces and stresses, and our own scripts fit the constants to them. Outside our DFT code they also relax the atoms, and they correct VASP's stress for its cutoff."}, "notes": ["Our DFT code strained the relaxed crystal, in BLYP."], "structure": {"cell": {"a": 9.865, "b": 8.872, "c": 5.406, "beta": 107.19}, "sites": [["Na", "4e", 0, 0.2039, 0.25], ["V", "4e", 0, 0.5945, 0.25], ["Si", "8f", 0.2078, 0.0898, 0.7564], ["O", "8f", 0.1175, 0.4204, 0.1483], ["O", "8f", 0.1352, 0.2545, 0.697], ["O", "8f", 0.149, 0.0033, 0.9768]], "relaxed_in": "BLYP", "starting_structure": "a measured one from the Crystallography Open Database"}, "values": {"bulk_modulus_in_GPa": 110, "shear_modulus_in_GPa": 66, "Young's_modulus_in_GPa": 166}, "notes_on_the_results": {"notes": ["Elastic constants in GPa (atoms relaxed under strains of about 1%, x along a and y in the plane of a and b, averaged over magnetic domains): C₁₁ = 194, C₁₂ = 80.6, C₁₃ = 48.3, C₂₂ = 187, C₂₃ = 57.8, C₃₃ = 254, C₄₄ = 61.5, C₅₅ = 48.3, C₆₆ = 84.7, C₁₅ = 13.0, C₂₅ = 13.3, C₃₅ = 9.0, C₄₆ = −3.1.", "A polycrystal, by Hill's mean: bulk modulus 110 GPa, shear modulus 66.3 GPa, Young's modulus 166 GPa, Poisson's ratio 0.25."]}, "run_times": {"this_calculation": ["Our DFT code, BLYP relaxation in a fixed cell for the elastic constants, 13 runs (40 atoms, 252 k-points, spin-polarised): from 4.0 min (2 steps) to 21 min (9 steps) on 16 vCPUs, summing to 2.7 h.", "Our DFT code, BLYP single point for the elastic constants (40 atoms, 252 k-points, spin-polarised): 5.1 min on 16 vCPUs (Intel Xeon).", "Together these used 44 vCPU-hours."]}}